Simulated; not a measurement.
{"material": "amorphous Si₄₇La₃₃Sr₂₀ oxide", "family": "silicate, aluminate and oxynitride glasses", "design": {"Al": 0, "Mg": 0, "Sr": 20, "La": 33, "Y": 0, "Sc": 0, "Ta": 0, "Ti": 0, "nitrogen": 0}, "nominal_atomic_percent": {"Si": 17.84, "La": 12.52, "Sr": 7.59, "O": 62.05}, "method": "A learned potential (a NEP fitted to r²SCAN) cooled 16 melts of about 399 atoms from 3670 K at 7 K/ps in LAMMPS. Anions were kept from pairing in the melts, and any percentage of N in the name is of the anions. The densities and neighbours are the potential's, at 300 K, over the 16 that stayed amorphous. The mean coordination counts the anions around a cation, which lie within 3.2 Å of La, 2.1 Å of Si and 3.3 Å of Sr. The neighbours are counted in the same way. The rest are means over small cells, which the potential quenched faster. r²SCAN in the DFT code relaxed the atoms without spin, in a cell whose volume the potential had set, and HSE06 was run on the result. A gap lies between a cell's highest filled and lowest empty levels at Γ, so tail and defect states count. The formation energy is from the elements' crystals and O₂ and N₂ molecules, with no correction. The quench is many orders of magnitude faster than any real melt's, and the glass has no hydrogen or pores, so a deposited film may be denser or lighter. This composition may crystallise or unmix when it is really melted.", "check_against_measurements": {"summary": "This method's density was compared with 56 measurements on bulk silicate, aluminate and oxynitride glasses, of which 23 were new after the potential's last refit. It was 4% low on average and 11% low at worst, in the only glass with Ta, and a change between two glasses was off by 3.7% (root mean square). Only one glass had Ti, and every one with nitrogen also had Mg, Sr, Sc, Y or La. The number density is the same quantity over the known mean mass, so it has the same errors. No deposited film was compared, and nor was any gap, formation energy or coordination number.", "properties": {"density": {"bar": "met", "least_change_taken_as_resolved": "8%"}, "number density": {"bar": "met", "least_change_taken_as_resolved": "8%"}}}, "density_g_per_cm3": {"mean": 4.3, "standard_error": 0.011}, "atoms_per_nm3": {"mean": 66.417, "standard_error": 0.162}, "mean_coordination": {"mean": 5.698, "standard_error": 0.014}, "formation_energy_ev_per_atom": {"mean": -3.317, "standard_error": 0.003}, "r2scan_gap_ev": {"mean": 4.46, "standard_error": 0.067}, "hse06_gap_ev": {"mean": 5.573, "standard_error": 0.072}, "each_glass_density_g_per_cm3": [4.327, 4.324, 4.29, 4.334, 4.305, 4.3, 4.24, 4.325, 4.322, 4.261, 4.175, 4.297, 4.341, 4.325, 4.315, 4.316], "neighbours": {"La": {"O": {"number": 7.175, "distance_angstrom": 2.562}}, "Si": {"O": {"number": 4.0, "distance_angstrom": 1.638}}, "Sr": {"O": {"number": 7.247, "distance_angstrom": 2.681}}}, "small_cells": {"asked": 6, "relaxed": 6, "with_hse06": 6, "whose_relaxation_ended_early": 0, "with_crystalline_order": 0}, "run_times": ["a learned potential's quench at 7 K/ps in LAMMPS, 4 melts to a run, 4 runs (398 to 401 atoms): 2,391 to 3,772 s each on 4 vCPUs (AMD EPYC, Intel Xeon).", "a learned potential's quench of 6 small cells in LAMMPS (79 atoms): 238 s on 4 vCPUs (AMD EPYC).", "r²SCAN relaxation, 6 runs (79 to 82 atoms): 37 to 102 s each on 16 vCPUs (AMD EPYC, Intel Xeon).", "r²SCAN single point, 6 runs (79 to 82 atoms): 9 to 12 s each on 16 vCPUs (AMD EPYC, Intel Xeon).", "HSE06 single point, 6 runs (79 to 82 atoms): 14 to 31 s each on 16 vCPUs (AMD EPYC, Intel Xeon)."]}